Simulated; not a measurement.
{"formula": "LaRhGa6", "space_group": "P4/mmm", "property": "Bader charges", "method": {"name": "r²SCAN, with Bader's analysis of the density", "program": "our DFT code", "known_error": "In our tests on over 100 crystals, our DFT code's and VASP's mean charges of an element differed by 0.01 e in the median, and by about 0.3 e at most, in perchlorates, where our DFT code's match a calculation with all the electrons."}, "notes": ["Sites are numbered by element in the order of the structure's list, and are given only where an element's atoms differ by 0.05 e or more.", "A Bader charge is not an oxidation state: in a salt it's usually smaller, and in an alloy it also counts how the atoms share the space.", "Our own script averages the atoms' charges, and gives any maximum of the density on a bond between two like atoms of a non-metal or metalloid to those atoms.", "Electrons between the atoms, as in an electride, count as an atom's unless the density has a maximum there."], "structure": {"cell": {"a": 4.312, "c": 8.053}, "sites": [["La", "1a", 0, 0, 0], ["Rh", "1b", 0, 0, 0.5], ["Ga", "2h", 0.5, 0.5, 0.1508], ["Ga", "4i", 0, 0.5, 0.3333]], "relaxed_in": "r²SCAN", "starting_structure": "a calculated one from the Open Quantum Materials Database"}, "values": {"mean_charges_e": {"La": 1.45, "Rh": -1.05, "Ga": -0.07}, "charges_of_unlike_sites_e": {"Ga1": -0.56, "Ga2": 0.18}, "mean_basin_volumes_Å3": {"La": 22.9, "Rh": 20.2, "Ga": 17.8}}, "ground_state": {"method": "r²SCAN", "program": "our DFT code", "energy_above_hull_meV_per_atom": 0, "magnetic_order": "none"}, "run_times": {"this_property": ["Our DFT code, r²SCAN single point with Bader charges (8 atoms, 576 k-points): 25 s on 4 vCPUs (AMD EPYC)."]}}